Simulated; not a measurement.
{"formula": "TbMoO4Cl", "space_group": "C2/m", "property": "orbital make-up of the electronic states", "method": {"name": "r²SCAN, with Löwdin's projections of the states", "program": "our DFT code", "known_error": "In our tests on 61 crystals, our DFT code and VASP agreed within 0.05 eV on a centre and 1 point on a share nine times in ten, but another choice of orbitals often changes a share by 10 to 60% of itself, and typically moves a centre by 0.1 eV, or by 0.3 for an early metal's d and 0.7 for a metal's p."}, "notes": ["Our DFT code projects the states on free atoms' orbitals, made orthogonal by Löwdin's method, and our own script averages over energy, so counts and shares are approximate.", "A shell's centre is the mean energy of the middle 80% of its filled states, over all its element's atoms, and its marks are the means around their 10% and 90% points. Its count includes its share of the bonds, so a formally empty shell has one too.", "What a shell has below the lowest energy that is counted, as in the 2s bands of N, O and F, is left out, so its count can be short.", "Energies are from the valence-band top, and states are counted down to −12 eV. A shell may have gaps between its marks, so its centre is a mean and needn't be a level. Weight in a distant band can pull a mark far out, and the centre too.", "The shares of the highest filled and the lowest empty state are means over any states that are degenerate with them. Those within 0.3 eV can differ, since a flatter band nearby can outweigh that state.", "The rest of the states lies in shells that aren't named, such as most elements' outer s, or in no orbital, as between the atoms. Most metals' empty p shells aren't projected on, so their neighbours' counts and shares take in part of that weight.", "The d shell of Tb is wide enough to take in part of the neighbours' states, so its weight in the filled states can be too high.", "The remaining notes are on the crystal's structure and ground state.", "Tb is calculated as trivalent, with its 4f electrons held in the core, so their moment and levels are left out. Its PAW file is pslibrary's, regenerated with an added f projector that was set by agreement with VASP.", "Tb's filled 4f level can really lie above the anions' bands, and narrow the gap greatly.", "The gap in r²SCAN is usually too narrow, unless a real 4f level lies inside it."], "values": {"filled_shells": {"Tb 5d": {"electrons_per_atom": 1.2, "centre_eV": -3.15, "lower_mark_eV": -5.1, "upper_mark_eV": -1.1}, "Mo 4d": {"electrons_per_atom": 3.4, "centre_eV": -4.59, "lower_mark_eV": -5.3, "upper_mark_eV": -3.5}, "O 2p": {"electrons_per_atom": 4.7, "centre_eV": -2.9, "lower_mark_eV": -5.0, "upper_mark_eV": -1.2}, "Cl 3p": {"electrons_per_atom": 5.5, "centre_eV": -1.03, "lower_mark_eV": -2.3, "upper_mark_eV": -0.3}}, "shares_within_0.3_eV_of_the_valence_band_top_percent": {"Cl 3p": 93, "Tb 5d": 4, "O 2p": 2, "the rest": 1}, "shares_within_0.3_eV_of_the_conduction_band_bottom_percent": {"Mo 4d": 52, "O 2p": 25, "Tb 5d": 17, "Cl 3p": 1, "the rest": 4}, "shares_of_the_highest_filled_state_percent": {"Cl 3p": 93, "Tb 5d": 4, "O 2p": 2, "the rest": 1}, "shares_of_the_lowest_empty_state_percent": {"Mo 4d": 52, "O 2p": 21, "Tb 5d": 21, "Cl 3p": 3, "the rest": 3}}, "structure": {"cell": {"a": 10.259, "b": 7.26, "c": 6.842, "beta": 107.14}, "sites": [["Tb", "4i", 0.2229, 0, 0.1109], ["Mo", "4i", 0.3626, 0, 0.7317], ["O", "4i", 0.2951, 0, 0.4667], ["O", "4i", 0.4592, 0, 0.2017], ["O", "8j", 0.199, 0.3114, 0.1525], ["Cl", "4i", 0.0095, 0, 0.7632]], "relaxed_in": "r²SCAN", "starting_structure": "a calculated one from the Materials Project"}, "ground_state": {"method": "r²SCAN", "program": "our DFT code", "energy_above_hull_meV_per_atom": 0, "magnetic_order_without_4f_moments": "none"}, "run_times": {"this_property": ["Our DFT code, r²SCAN single point with density of states (14 atoms, 100 k-points, 900-point k-mesh for the density of states): 29 s on 16 vCPUs (AMD EPYC)."]}}